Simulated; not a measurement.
{"formula": "NbNiZn2", "space_group": "I4/mmm", "property": "relaxed structure and formation energy", "method": {"name": "r²SCAN", "program": "dft", "known_error": "On magnetic metals in our tests, it missed measured formation enthalpies by 0.08 eV per atom and volumes by 2% on average. Its competing phases and elements may have used any of our builds. Put on one zero, their energies agreed within 0.13 meV per atom in nine of ten, but about one magnetic run in fifty ended in another state."}, "notes": ["A learned potential took the relaxation's first steps, and DFT finished it. No distortion of lower symmetry was looked for, except any that an order of spins or orbitals brings, so the crystal may be unstable against one.", "The hull is built from a list of measured and predicted phases of these elements, in the same method. Most of those were relaxed by a learned potential and then loosely by DFT, which in a few left the potential's cell as it was.", "In our tests the cohesive energies of 22 transition metals missed by 0.4 eV per atom on average, and a compound carries its elements' errors in proportion.", "The states at the Fermi level are averaged over about 0.1 eV.", "A label such as Zn1 counts that element's sites, in the structure's order.", "The formation energy is relative to bcc Nb, ferromagnetic fcc Ni and hcp Zn.", "Our list of phases has no other structure of this formula, so none was compared.", "r²SCAN can give a metal moments that are too large, or that the real one lacks, and can choose the wrong order."], "structure": {"cell": {"a": 3.908, "c": 14.652}, "sites": [["Nb", "4e", 0, 0, 0.1329], ["Ni", "4d", 0, 0.5, 0.25], ["Zn", "4c", 0, 0.5, 0], ["Zn", "4e", 0, 0, 0.3627]], "relaxed_in": "r²SCAN", "before_relaxation": {"source": "a calculated one from the Alexandria database", "space_group": "I4/mmm", "cell": {"a": 3.994, "c": 14.546}, "sites": [["Nb", "4e", 0, 0, 0.1351], ["Ni", "4d", 0, 0.5, 0.25], ["Zn", "4c", 0, 0.5, 0], ["Zn", "4e", 0, 0, 0.3622]]}}, "values": {"formation_energy_eV_per_atom": -0.159, "energy_above_hull_meV_per_atom": 87, "cohesive_energy_eV_per_atom": 3.67, "band_gap_eV": 0.0, "states_at_fermi_level_per_eV_per_atom": 0.47, "unenhanced_sommerfeld_coefficient_mJ_per_K2_per_mol_of_atoms": 1.12, "density_g_per_cm3": 8.38, "volume_Å3_per_atom": 13.99, "magnetic_order": "ferromagnetic", "kind_of_order_is_decided_in_this_method": true, "net_moment_μB_per_formula_unit": 0.68, "dimensions_of_bonding": 3, "is_polar": false, "nearest_neighbours_Å": {"Ni–Zn": 2.56, "Nb–Ni": 2.6, "Nb–Zn": 2.76}, "neighbours": {"Nb": "4 Ni at 2.60 Å and 8 Zn at 2.76 Å [cuboctahedron]", "Ni": "4 Zn at 2.56 Å, 4 Nb at 2.60 Å and 4 Ni at 2.76 Å [cuboctahedron]", "Zn1": "4 Nb at 2.76 Å and 8 Zn (4 at 2.76 and 4 at 2.80 Å) [cuboctahedron]", "Zn2": "4 Ni at 2.56 Å, 4 Nb at 2.76 Å and 4 Zn at 2.80 Å [cuboctahedron]"}, "shortest_distances_of_other_pairs_Å": {"Nb–Nb": 3.89}, "lowest_mixture_of_other_formulas": [{"formula": "NbZn2", "space_group": "P6_3/mmc", "share_of_atoms": 0.6, "formation_energy_eV_per_atom": -0.232, "structure_is_from": "the Materials Project"}, {"formula": "NbNi5Zn2", "space_group": "I4/mmm", "share_of_atoms": 0.4, "formation_energy_eV_per_atom": -0.269, "structure_is_from": "Alexandria"}], "energy_above_that_mixture_meV_per_atom": 87}, "run_times": {"relaxation_and_ground_state": ["The learned potential PET-OMat, first guess at the structure, which DFT may not use (8 atoms): 8 s on 4 vCPUs (AMD EPYC).", "r²SCAN single point, 8 runs: from 12 s (8 atoms, 72 k-points, spin-polarised) to 49 s (8 atoms, 800 k-points, spin-polarised) on 4 vCPUs (Intel Xeon), summing to 3.2 min.", "r²SCAN single point, 8 runs (spin-polarised): from 14 s (8 atoms, 1,152 k-points) to 2.8 min (32 atoms, 288 k-points) on 16 vCPUs, summing to 6.4 min.", "r²SCAN relaxation, 4 runs (spin-polarised): from 24 s (8 atoms, 400 k-points, 5 steps) to 3.0 min (32 atoms, 96 k-points, 7 steps) on 16 vCPUs (Intel Xeon), summing to 4.9 min.", "r²SCAN single point, 2 runs (spin-polarised, light settings): 3.7 min (8 atoms, 400 k-points) and 8.7 min (16 atoms, 196 k-points) on 4 vCPUs (Intel Xeon).", "r²SCAN single point with band energies (8 atoms, 1,152 k-points, bands at 172 k-points, spin-polarised): 30 s on 16 vCPUs (Intel Xeon).", "Together these used 4.2 vCPU-hours."]}}